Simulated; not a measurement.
{"formula": "Ti2Ni3Si", "space_group": "P6_3/mmc", "property": "magnetic moments under pressure", "method": {"name": "r²SCAN, from cells of slightly less and more volume with the shape and atoms relaxed, at 0 K", "program": "dft", "known_error": "In our tests of r²SCAN on three strongly magnetic metals, the net moment's fall with pressure was within 12% of the measured one in two of them, but three times too small in YFe₂, and in 29 crystals whose d ln m/d ln V was 1 or more, another meta-GGA found no magnetic order in half, and typically differed by a factor of two in the rest."}, "notes": ["The remaining notes are on the crystal's structure and ground state.", "r²SCAN can give a metal moments that are too large, or that the real one lacks, and can choose the wrong order."], "structure": {"cell": {"a": 4.794, "c": 7.462}, "sites": [["Ti", "4f", "1/3", "2/3", 0.0622], ["Ni", "6h", 0.8305, 0.661, 0.25], ["Si", "2a", 0, 0, 0]], "relaxed_in": "r²SCAN", "starting_structure": "a calculated one from the Materials Project"}, "values": {"log_moment_slope_with_log_volume": 2.01, "hydrostatic_bulk_modulus_GPa": 197}, "ground_state": {"method": "r²SCAN", "program": "dft", "energy_above_hull_meV_per_atom": 19, "magnetic_order": "ferromagnetic"}, "notes_on_the_results": {"notes": ["With 2% less and more volume (steps of 0.02 in ln V), and the shape and atoms relaxed, in the same magnetic order, the pressure changes by +4.12 and −3.76 GPa, which is a bulk modulus of 197 GPa. Each 1% of volume changes a by 0.35% and c by 0.29%.", "The integral of the spin density's size, which is 0.30 μB per atom, changes by −4.12% when squeezed and by +3.91% when stretched, so d ln m/d ln V is 2.01. The net moment changes by −0.062 and +0.057 μB per formula unit."]}, "run_times": {"this_property": ["r²SCAN relaxation in a fixed cell, 5 runs (12 atoms, 847 k-points, spin-polarised): from 19 s (1 step) to 32 s (3 steps) on 16 vCPUs (AMD EPYC), summing to 2.1 min."]}}